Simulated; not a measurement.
{"formula": "BaAg4Zn4", "space_group": "I4/m", "property": "Bader charges", "method": {"name": "r²SCAN, with Bader's analysis of the density", "program": "our DFT code", "known_error": "In our tests on over 100 crystals, our DFT code's and VASP's mean charges of an element differed by 0.01 e in the median, and by about 0.3 e at most, in perchlorates, where our DFT code's match a calculation with all the electrons."}, "notes": ["A Bader charge is not an oxidation state: in a salt it's usually smaller, and in an alloy it also counts how the atoms share the space.", "Our own script averages the atoms' charges, and gives any maximum of the density on a bond between two like atoms of a non-metal or metalloid to those atoms.", "Electrons between the atoms, as in an electride, count as an atom's unless the density has a maximum there."], "values": {"mean_charges_e": {"Ba": 1.32, "Ag": -0.37, "Zn": 0.04}, "mean_basin_volumes_Å3": {"Ba": 31.2, "Ag": 21.2, "Zn": 18.7}}, "structure": {"cell": {"a": 9.192, "c": 4.515}, "sites": [["Ba", "2a", 0, 0, 0], ["Ag", "8h", 0.1205, 0.4108, 0], ["Zn", "8h", 0.2218, 0.6755, 0]], "relaxed_in": "r²SCAN", "starting_structure": "a calculated one from the Alexandria database"}, "ground_state": {"method": "r²SCAN", "program": "our DFT code", "energy_above_hull_meV_per_atom": 67, "magnetic_order": "none"}, "run_times": {"this_property": ["Our DFT code, r²SCAN single point with Bader charges (9 atoms, 648 k-points): 10 s on 16 vCPUs (AMD EPYC)."]}}